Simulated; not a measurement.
{"formula": "Sn4TeSe3", "space_group": "Pm", "property": "relaxed structure and formation energy", "method": {"name": "r²SCAN+rVV10", "program": "our DFT code", "known_error": "On layered crystals in our tests, it missed measured formation enthalpies by 0.08 eV per atom and volumes by 1.9% on average. Its competing phases and elements may have used any of our builds. Put on one zero, their energies agreed within 0.13 meV per atom in nine of ten, but about one magnetic run in fifty ended in another state."}, "notes": ["A learned potential took the relaxation's first steps, and DFT finished it. No distortion of lower symmetry was looked for, except any that an order of spins or orbitals brings, so the crystal may be unstable against one.", "The values with spin–orbit coupling rest on a further run, with no atom moved. All the others leave it out. In our tests on six compounds, our DFT code and VASP differed by 0.01 eV per atom on average in the coupling's effect on the formation energy.", "The hull is built from a list of measured and predicted phases of these elements, in the same method. Most of those were relaxed by a learned potential and then loosely by DFT, which in a few left the potential's cell as it was.", "A label such as Sn1 counts that element's sites, in the structure's order.", "The formation energy is relative to grey Sn, trigonal Te and trigonal Se.", "Our list of phases has no other structure of this formula, so none was compared.", "The relaxed crystal is itself among the listed phases, one from the Materials Project.", "Without spin–orbit coupling, a narrow gap in r²SCAN+rVV10 of a compound of Sb, Te, Hg or Tl can be too wide as well as too narrow."], "structure": {"cell": {"a": 4.674, "b": 4.191, "c": 11.659, "beta": 90.09}, "sites": [["Sn", "1a", 0, 0, 0], ["Sn", "1a", 0.2414, 0, 0.518], ["Sn", "1b", 0.4394, 0.5, 0.271], ["Sn", "1b", 0.7477, 0.5, 0.7769], ["Te", "1a", 0.8777, 0, 0.2507], ["Se", "1a", 0.3613, 0, 0.7504], ["Se", "1b", 0.3802, 0.5, 0.0362], ["Se", "1b", 0.8557, 0.5, 0.5462]], "relaxed_in": "r²SCAN+rVV10", "before_relaxation": {"source": "a calculated one from the Materials Project", "space_group": "Pm", "cell": {"a": 4.717, "b": 4.262, "c": 11.977, "beta": 90.48}, "sites": [["Sn", "1a", 0, 0, 0], ["Sn", "1a", 0.261, 0, 0.5106], ["Sn", "1b", 0.4649, 0.5, 0.2666], ["Sn", "1b", 0.7631, 0.5, 0.7645], ["Te", "1a", 0.8971, 0, 0.2441], ["Se", "1a", 0.3765, 0, 0.7387], ["Se", "1b", 0.3829, 0.5, 0.0356], ["Se", "1b", 0.8751, 0.5, 0.5379]]}}, "values": {"formation_energy_eV_per_atom": -0.415, "energy_above_hull_meV_per_atom": 14, "cohesive_energy_eV_per_atom": 3.47, "band_gap_eV": 0.71, "gap_is_direct": false, "least_direct_gap_eV": 1.01, "density_g_per_cm3": 6.1, "volume_Å3_per_atom": 28.55, "magnetic_order": "none", "formation_energy_with_spin_orbit_eV_per_atom": -0.405, "band_gap_with_spin_orbit_eV": 0.62, "least_direct_gap_with_spin_orbit_eV": 0.92, "dimensions_of_bonding": 2, "is_polar": true, "nearest_neighbours_Å": {"Sn–Se": 2.74, "Sn–Te": 2.94}, "neighbours": {"Sn1": "3 Se (2 at 2.78 and 1 at 3.37 Å), 1 Te at 2.98 Å and 2 Sn at 3.54 Å [SnSe₃Te, all to one side, with angles of 79, 89, 98 and 161°; 2 more Se at 3.60 Å]", "Sn2": "3 Se (1 at 2.77 and 2 at 2.78 Å) and 1 Te at 3.55 Å [SnSe₃Te, all to one side, with angles of 78, 91, 98 and 163°; 2 more Se at 3.57 Å]", "Sn3": "1 Se at 2.75 Å and 4 Te (2 at 2.94 and 2 at 3.37 Å)", "Sn4": "6 Se (3 at 2.74 to 2.78 and 3 at 3.48 to 3.57 Å) and 2 Sn at 3.54 Å [1 more Se at 4.23 Å]", "Te": "6 Sn (3 at 2.94 to 2.98 and 3 at 3.37 to 3.55 Å)", "Se1 and Se2": "4 Sn (3 at 2.75 to 2.78 and 1 at 3.37 to 3.48 Å)", "Se3": "3 Sn (1 at 2.74 and 2 at 2.78 Å)"}, "lowest_mixture_of_other_formulas": [{"formula": "SnSe", "space_group": "Pnma", "share_of_atoms": 0.75, "formation_energy_eV_per_atom": -0.478, "structure_is_from": "the Materials Project"}, {"formula": "SnTe", "space_group": "Fm-3m", "share_of_atoms": 0.25, "formation_energy_eV_per_atom": -0.283, "structure_is_from": "the Materials Project"}], "energy_above_that_mixture_meV_per_atom": 14}, "notes_on_the_results": {"notes": ["Through its 0 to 4 Te and 1 to 6 Se, each Sn shares edges with 2 to 8 Sn, and corners with 8 to 11 Sn (Sn–Se/Te–Sn 61 to 169°).", "The strongest bonds, judged by their lengths, form layers, and the shortest contact between those is Sn–Se at 3.37 Å.", "No moments survive from a start with parallel spins.", "The band gap is indirect, from a point near k = (0.43, 0, 0.3) to a point near k = (0, 0.33, 0.08). The least direct gap lies at a point near k = (0.42, 0, 0.25). Here k is in the reciprocal axes of the conventional cell."]}, "run_times": {"relaxation_and_ground_state": ["Our DFT code, r²SCAN+rVV10 single point, 2 runs (8 atoms): 9 s (60 k-points) and 12 s (40 k-points, spin-polarised) on 4 vCPUs (Intel Xeon 6975P-C).", "Our DFT code, r²SCAN+rVV10 relaxation, 2 runs (8 atoms): 53 s (80 k-points, 9 steps) and 67 s (160 k-points, 6 steps) on 4 vCPUs (Intel Xeon 6975P-C).", "Our DFT code, r²SCAN+rVV10 single point with band energies (8 atoms, 100 k-points, bands at 177 k-points): 3 s on one H100 GPU.", "Our DFT code, r²SCAN+rVV10 single point with band energies, 3 runs (8 atoms, 100 k-points): from 15 s (bands at 26 k-points) to 48 s (bands at 75 k-points) on 4 vCPUs (Intel Xeon), summing to 98 s.", "Our DFT code, r²SCAN+rVV10+SOC single point with band energies (8 atoms, 60 k-points, bands at 16 k-points): 25 s on 16 vCPUs (AMD EPYC).", "Together these used 23 vCPU-minutes and 3 s of an H100."]}}